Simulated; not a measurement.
{"property": "XPS core-level shifts at a defect", "host": "wurtzite ZnO", "formula": "ZnO", "space_group": "P6_3mc", "defect": "Se on a site of O", "symbol": "Se_O(0)", "charge": 0, "series": ["Core-level shifts of the host's atoms around a guest on a site of O in wurtzite ZnO"], "method": "Every value is calculated by DFT, and not measured, in the plane-wave PAW program VASP 6.6.1. The cell has 140 sites, on a lattice from r²SCAN in our DFT code, with one mean-value k-point, a cutoff of 410 eV, a finer grid for the density than usual and the PAW files O, Se_GW and Zn. The start is the lowest state of this charge in an earlier search of many sites, shapes and spins, in r²SCAN and HSE06. Its relaxation is in the meta-GGA r²SCAN, as a closed shell. That state's bonds, charges and core levels are used to choose at most three atoms, within 5.5 Å of the defect. On that structure, r²SCAN, the screened hybrid HSE06 and the GGA PBEsol give each one's binding energy as the difference of two total energies (ΔSCF), without and with a whole core hole. Its electron leaves the cell, the valence electrons relax, and the atoms and the other core electrons are held. The hole has no spin, and there is no spin–orbit coupling. Such an energy holds a constant of the PAW file, so only its shift is given, from a reference in the same supercell. Our own code aligns each cell with the perfect one by its far atoms' core levels, and takes out the potential of a charged defect's images, as Kumagai and Oba's point charges (Phys. Rev. B 89, 195205) in the crystal's calculated static permittivity. Bader charges are from critic2, with the smooth valence density summed in the whole density's basins, so they can differ from all-electron ones. The warm-ups start from neutral atoms' density, which in a charged cell draws a harmless warning from VASP's mixer (BRMIX).", "definitions": "A positive shift is to a higher binding energy. It's that between two peaks of one sample, with one Fermi level, in the limit of few defects. A defect that moves the Fermi level also moves all the peaks together, which isn't counted. A charged defect's own potential is counted, with no screening by free carriers or by a nearby defect of the other sign. The initial-state part is from the Kohn–Sham core level in the ground state, and the screening part is the rest, which is negative where the electrons screen the hole better than at the reference. The final state is the one that an SCF with a closed shell reached, and there are no satellites, widths or intensities. Few atoms lie beside a dilute defect, so a shift doesn't show that its peak could be seen. A small v is a vacancy.", "lab_check": "This method missed its lab check, whose mark was a mean miss of 25%. On 36 shifts of a host's atom with one or two known bonds changed, r²SCAN's mean miss was 0.63 eV, or 56% of the measured shifts' mean size (59% in HSE06 and 52% in PBEsol). Of the 34 that were measured at 0.3 eV or more, it gave 33 the right sign and 1 almost no shift, but it gave the smaller shift of Si–H in silicon the wrong sign. All are lines of O, C, Si, Ge or As, so no metal's line was checked, and none was measured at a lone defect in a bulk crystal. They are of the same bond at a surface, at an interface or in a film, where its strain, screening and charge differ. Our shift was too large in 13 of the 14 where our defect was charged (mostly O–H), and too small in 15 of the 22 where it was neutral. On 6 shifts between two forms of a guest, mostly in heavily doped or implanted samples, r²SCAN's mean miss was 2.55 eV (89%), with every sign right. Most of that miss is from two shifts in SiO₂ between forms of opposite charge, which it made about 2.5 times too large.", "known_error": "In our tests in r²SCAN, a cell about twice as large moved 35 shifts at 16 charged defects by a mean 0.02 eV (1.5% of their mean size) and at most 0.08, and 12 shifts at 6 neutral ones by a mean 0.04 eV (6%) and at most 0.15, at a deep defect in silicon. A cutoff of 600 eV with harder PAW files for the light elements moved 20 shifts by a mean 0.01 eV (0.7%). Like atoms' core levels in the perfect cells differ by up to 0.04 eV, and mostly by under 0.01, so a shift of under 0.1 eV means little. Searching 47 defects again, with three times the random moves, found a state that was over 0.1 eV lower at 5 of their 154 stable charges (3%), all in oxides.", "notes": ["Se's own line isn't given, as this defect is the reference for Se's other forms in this crystal."], "lines": [{"line": "Zn 2p", "atom": "Zn4", "which": "the Zn whose bonds the defect changes most, or one of several such, which is on or near a site of its own, 2.3 Å from the nearest part of the defect", "neighbours_in_r²SCAN": "3 O at 1.96 to 1.97 Å and 1 Se at 2.33 Å", "Bader_charge_in_r²SCAN_e": 1.15, "against": "the line of Zn in the perfect crystal", "shift_eV": {"r²SCAN": 0.15, "HSE06": 0.12, "PBEsol": 0.15}, "agreement_between_methods": "The three methods agree on the sign. They span 0.03 eV, or 21% of their mean size.", "parts_in_r²SCAN_eV": {"initial_state": 0.52, "screening": -0.37}, "alignment_and_images_included_in_r²SCAN_eV": 0.09, "reference_sites_in_r²SCAN": [{"neighbours": "4 O at 1.97 to 1.98 Å", "Bader_charge_e": 1.27}]}, {"line": "O 1s", "atom": "O17", "which": "of the O at and around the defect, the one with the largest initial-state shift, which is on or near a site of its own, 5.2 Å from the nearest part of the defect", "neighbours_in_r²SCAN": "4 Zn at 1.98 to 1.99 Å", "Bader_charge_in_r²SCAN_e": -1.28, "against": "the line of O in the perfect crystal", "shift_eV": {"r²SCAN": 0.03, "HSE06": 0.04, "PBEsol": 0.02}, "agreement_between_methods": "The three methods agree that it's within 0.1 eV of zero. They span 0.02 eV.", "parts_in_r²SCAN_eV": {"initial_state": 0.08, "screening": -0.05}, "alignment_and_images_included_in_r²SCAN_eV": 0.09, "reference_sites_in_r²SCAN": [{"neighbours": "4 Zn at 1.97 to 1.98 Å", "Bader_charge_e": -1.27}]}], "structure_in_r²SCAN": {"shape": "One Se lies on a 4-fold site of O, with 4 Zn at 2.33 to 2.34 Å.", "largest_force_eV_per_Å": 0.02, "triplet_above_the_closed_shell_at_this_structure_and_k_point_eV": 2.04, "nearest_and_most_shifted_atoms": {"columns": "atom, x, y and z (Å from the defect's middle), Bader charge (e), and initial-state shift (eV; O 1s and Zn 2p) from its own site in the perfect crystal, or for one of the defect's own atoms from its reference", "rows": ["Se1 0.000 0.000 0.000 -0.85 –", "Zn2 1.892 -1.107 0.789 +1.15 +0.51", "Zn3 -1.891 -1.107 0.791 +1.15 +0.51", "Zn4 0.001 2.193 0.792 +1.15 +0.52", "Zn5 0.001 -0.006 -2.344 +1.17 +0.46", "Zn6 0.002 -0.010 3.200 +1.29 +0.07", "O7 0.002 1.929 -2.683 -1.27 -0.04", "O8 -1.669 -0.977 -2.690 -1.27 -0.05", "O9 1.673 -0.977 -2.690 -1.27 -0.05", "O10 -3.330 -0.015 0.037 -1.27 +0.00", "O11 3.333 -0.015 0.037 -1.27 +0.00", "O12 -1.662 2.903 0.043 -1.27 +0.00", "O13 1.666 2.902 0.043 -1.27 +0.00", "O14 0.002 1.923 2.739 -1.27 -0.01", "O15 1.672 -0.977 2.732 -1.27 -0.01", "O16 -1.670 -0.977 2.734 -1.27 -0.03", "O17 0.002 -0.005 -5.172 -1.28 +0.08", "O18 0.002 -0.018 5.206 -1.27 -0.05"]}, "primitive_cell_Å": ["3.2354 0.0000 0.0000", "-1.6177 2.8020 0.0000", "0.0000 0.0000 5.2115"], "supercell_matrix": [[2, 4, -1], [1, -3, -1], [-4, -3, -1]], "nearest_image_Å": 12.4}, "run_times": ["r²SCAN relaxation in VASP, with core levels and a triplet's single point (140 atoms): 716 s on 16 vCPUs (AMD EPYC).", "r²SCAN relaxation of the perfect cell in VASP, with core levels (140 atoms): 606 s on 16 vCPUs (AMD EPYC).", "r²SCAN single point in VASP, and its Bader charges in critic2, 2 runs (140 atoms): 511 to 525 s each on 16 vCPUs (AMD EPYC).", "r²SCAN single points without a core hole and with each, in VASP, from a semilocal warm-up, 3 runs (140 atoms): 648 to 909 s each on 16 vCPUs (AMD EPYC).", "HSE06 single point without a core hole, in VASP, from a semilocal warm-up, 2 runs (140 atoms): 999 to 1,433 s each on 16 vCPUs (Intel Xeon).", "HSE06 single point with a core hole, in VASP, from a semilocal warm-up, 4 runs (140 atoms): 1,057 to 2,071 s each on 16 vCPUs (AMD EPYC, Intel Xeon).", "PBEsol single points without a core hole and with each, in VASP, from a semilocal warm-up, 3 runs (140 atoms): 512 to 677 s each on 16 vCPUs (AMD EPYC).", "PBEsol single point without a core hole, in VASP, from a semilocal warm-up (140 atoms): 241 s on 16 vCPUs (AMD EPYC)."]}